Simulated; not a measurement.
{"formula": "La3Ni7Cu2", "space_group": "R-3m", "property": "relaxed structure and formation energy", "method": {"name": "r²SCAN", "program": "dft", "known_error": "On alloys and other crystals with few anions or none in our tests, it missed measured formation enthalpies by 0.05 eV per atom and volumes by 1.5% on average. Its competing phases and elements may have used any of our builds. Put on one zero, their energies agreed within 0.13 meV per atom in nine of ten, but about one magnetic run in fifty ended in another state."}, "notes": ["A learned potential took the relaxation's first steps, and DFT finished it. No distortion of lower symmetry was looked for, except any that an order of spins or orbitals brings, so the crystal may be unstable against one.", "The hull is built from a list of measured and predicted phases of these elements, in the same method. Most of those were relaxed by a learned potential and then loosely by DFT, which in a few left the potential's cell as it was.", "In our tests the cohesive energies of 22 transition metals missed by 0.4 eV per atom on average, and a compound carries its elements' errors in proportion.", "The states at the Fermi level are averaged over about 0.1 eV.", "A label such as La1 counts that element's sites, in the structure's order.", "The formation energy is relative to double hcp La, ferromagnetic fcc Ni and fcc Cu.", "Our list of phases has no other structure of this formula, so none was compared."], "values": {"formation_energy_eV_per_atom": -0.251, "energy_above_hull_meV_per_atom": 2, "cohesive_energy_eV_per_atom": 4.6, "band_gap_eV": 0.0, "states_at_fermi_level_per_eV_per_atom": 0.61, "unenhanced_sommerfeld_coefficient_mJ_per_K2_per_mol_of_atoms": 1.43, "density_g_per_cm3": 8.62, "volume_Å3_per_atom": 15.32, "magnetic_order": "none", "dimensions_of_bonding": 3, "is_polar": false, "nearest_neighbours_Å": {"Ni–Cu": 2.48, "Ni–Ni": 2.52, "La–Ni": 2.9, "La–Cu": 2.93}, "neighbours": {"La1": "6 Cu at 2.93 Å, 12 Ni at 3.23 Å and 2 La at 3.41 Å", "La2": "12 Ni (6 at 2.90, 3 at 3.01 and 3 at 3.18 Å) and 4 La (3 at 3.25 and 1 at 3.41 Å)", "Ni1": "6 Ni at 2.57 Å and 6 La at 3.01 Å [icosahedron]", "Ni2": "2 Cu at 2.48 and 2.49 Å, 5 Ni (2 at 2.52, 2 at 2.56 and 1 at 2.57 Å) and 5 La (2 at 2.90, 1 at 3.18 and 2 at 3.23 Å) [icosahedron]", "Cu": "6 Ni (3 at 2.48 and 3 at 2.49 Å), 3 La at 2.93 Å and 3 Cu at 2.93 Å"}, "lowest_mixture_of_other_formulas": [{"formula": "La7Ni16", "space_group": "I-42m", "share_of_atoms": 0.605, "formation_energy_eV_per_atom": -0.278, "structure_is_from": "the Materials Project"}, {"formula": "La2Ni5Cu5", "space_group": "Pmmm", "share_of_atoms": 0.368, "formation_energy_eV_per_atom": -0.212, "structure_is_from": "the Materials Project"}, {"formula": "LaNi2Cu3", "space_group": "P6/mmm", "share_of_atoms": 0.026, "formation_energy_eV_per_atom": -0.204, "structure_is_from": "the Materials Project"}], "energy_above_that_mixture_meV_per_atom": 2}, "structure": {"cell": {"a": 5.076, "c": 24.708}, "sites": [["La", "3a", 0, 0, 0], ["La", "6c", 0, 0, 0.1381], ["Ni", "3b", 0, 0, 0.5], ["Ni", "18h", 0.1655, 0.8345, 0.4145], ["Cu", "6c", 0, 0, 0.3328]], "relaxed_in": "r²SCAN", "before_relaxation": {"source": "a calculated one from the Alexandria database", "space_group": "R-3m", "cell": {"a": 5.12, "c": 24.92}, "sites": [["La", "3a", 0, 0, 0], ["La", "6c", 0, 0, 0.1384], ["Ni", "3b", 0, 0, 0.5], ["Ni", "18h", 0.166, 0.834, 0.4148], ["Cu", "6c", 0, 0, 0.3331]]}}, "notes_on_the_results": {"notes": ["The relaxed crystal is itself among the listed phases, one from Alexandria.", "No lower state came from starting with parallel or opposed spins."]}, "run_times": {"relaxation_and_ground_state": ["The learned potential PET-OMat, first guess at the structure, which DFT may not use (12 atoms): 10 s on 4 vCPUs (AMD EPYC).", "r²SCAN single point, 9 runs (12 atoms): from 12 s (196 k-points, light settings) to 39 s (196 k-points, spin-polarised, light settings) on 4 vCPUs (AMD EPYC), summing to 3.5 min.", "r²SCAN single point, 4 runs (spin-polarised, light settings): from 16 s (12 atoms, 196 k-points) to 33 s (24 atoms, 128 k-points) on 16 vCPUs (AMD EPYC), summing to 92 s.", "r²SCAN relaxation (12 atoms, 242 k-points, 4 steps): 9 s on 16 vCPUs (AMD EPYC).", "r²SCAN single point with band energies (12 atoms, 256 k-points, bands at 150 k-points): 16 s on 16 vCPUs (AMD EPYC).", "Together these used 46 vCPU-minutes."]}}